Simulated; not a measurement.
{"formula": "LiYP4O12", "space_group": "C2/c", "property": "electronic permittivity and Born charges", "method": {"name": "HSE06 perturbation theory, with the ions held, on the structure from r²SCAN", "program": "dft", "known_error": "In our tests of HSE06 on 19 crystals without moments, the electronic permittivity was typically 2% from the measured one, and at worst 35% too low."}, "notes": ["The indices and the reflectance, at normal incidence, hold well below the gap and above the vibrations, and the polarisability is by Clausius and Mossotti's relation. A single permittivity is a mean over directions, and the single index and the reflectance follow from the mean electronic permittivity. The principal indices are listed lowest first, and the birefringence is their spread.", "Tensors have x along a and y in the plane of a and b, and a Born tensor is that of the atom at its site's listed position, with a row for each direction of the field. An element's sites are numbered in the structure's order.", "The structure's stability wasn't tested in HSE06.", "The remaining notes are on the crystal's structure and ground state.", "The gap in r²SCAN is typically 20 to 30% too narrow, by our tests."], "structure": {"cell": {"a": 16.26, "b": 7.025, "c": 9.581, "beta": 126.13}, "sites": [["Li", "4e", 0, 0.2065, 0.25], ["Y", "4e", 0, 0.7028, 0.25], ["P", "8f", 0.1372, 0.0531, 0.615], ["P", "8f", 0.1461, 0.3489, 0.1953], ["O", "8f", 0.0646, 0.0038, 0.4271], ["O", "8f", 0.0703, 0.4149, 0.2244], ["O", "8f", 0.1129, 0.2171, 0.683], ["O", "8f", 0.1279, 0.3833, 0.0261], ["O", "8f", 0.1567, 0.1245, 0.2338], ["O", "8f", 0.2449, 0.0792, 0.6477]], "relaxed_in": "r²SCAN", "starting_structure": "a calculated one from the Materials Project"}, "values": {"electronic_permittivity": 2.54, "refractive_index": 1.59, "principal_refractive_indices": [1.584, 1.595, 1.605], "birefringence": 0.021, "reflectance_below_the_gap": 0.053, "electronic_polarisability_Å3_per_formula_unit": 17.9, "electronic_permittivity_tensor": [[2.56, 0, 0.03], [0, 2.54, 0], [0.03, 0, 2.53]], "born_charges_e": [{"site": "Li", "mean": 1.1, "tensor": [[1.15, 0, -0.09], [0, 1.08, 0], [-0.11, 0, 1.08]]}, {"site": "Y", "mean": 4.02, "tensor": [[3.91, 0, -0.39], [0, 3.82, 0], [-0.22, 0, 4.32]]}, {"site": "P1", "mean": 3.62, "tensor": [[3.77, -0.26, 0.13], [0.38, 3.74, -0.14], [0.73, 0.28, 3.35]]}, {"site": "P2", "mean": 3.67, "tensor": [[3.68, 0.07, 0.68], [-0.17, 3.85, 0.26], [-0.07, 0.26, 3.48]]}, {"site": "O1", "mean": -1.57, "tensor": [[-1.12, -0.01, -0.13], [-0.04, -1.41, -0.26], [-0.13, -0.39, -2.17]]}, {"site": "O2", "mean": -1.63, "tensor": [[-2.17, 0.47, 0.18], [0.58, -1.68, -0.13], [0.25, -0.11, -1.05]]}, {"site": "O3", "mean": -1.6, "tensor": [[-1.97, 0.63, 0.31], [0.55, -1.7, -0.34], [0.16, -0.29, -1.12]]}, {"site": "O4", "mean": -1.57, "tensor": [[-1.11, -0.05, 0.02], [-0.05, -1.14, -0.09], [0.19, -0.09, -2.45]]}, {"site": "O5", "mean": -1.71, "tensor": [[-1.01, 0.13, 0.06], [0.25, -3.0, -0.42], [0.04, -0.29, -1.13]]}, {"site": "O6", "mean": -1.77, "tensor": [[-2.6, -0.38, -1.01], [-0.62, -1.11, -0.43], [-1.01, -0.34, -1.6]]}]}, "ground_state": {"method": "r²SCAN", "program": "dft", "energy_above_hull_meV_per_atom": 0, "magnetic_order": "none"}, "run_times": {"this_property": ["HSE06 single point (36 atoms, 8 k-points): 21 s on 16 vCPUs (Intel Xeon).", "HSE06 DFPT permittivity and Born charges with their ground state (36 atoms, 8 k-points, further k-points of its own for the field's response): 2.2 min on 16 vCPUs (Intel Xeon).", "Together these used 41 vCPU-minutes."]}}